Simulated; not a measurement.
{"subject": "Diffusion of As along the coincidence interface of Cu(111) with Ta-terminated WC-type TaN(0001)", "series": ["Solutes and the host's own atoms diffusing along the coincidence interface of Cu(111) with Ta-terminated WC-type TaN(0001), in which the moving element changes", "Diffusion of As along interfaces of Cu (fcc), in which the liner or cap changes"], "method": "Plane-wave PAW r²SCAN, at a cutoff of 510 eV, with no spin–orbit coupling, zero-point energy, tunnelling or entropy. The periodic cell has 147 sites and one defect, 8.8 Å from its images. Its size is fixed, as are the atoms at its second interface, 14.7 Å away through the Cu and 11.0 Å on the other side. The perfect crystal's cell has 108 sites, and meshes that are about as dense. A learned potential proposed the defect's forms and the hops between them, some of several atoms at once, from 4.5 Å into the Cu, where heights are negative, to 1.0 Å beyond the interface. The guest wasn't tried on the sites of the TaN or inside that, where it may lie lower. An optimiser of ours then relaxed on r²SCAN's forces the forms that might be lowest, and the forms and saddles of the lowest routes, aiming at 0.03 eV/Å, on 6 k-points and with a Gaussian smearing of 0.25 eV. Those runs had no spin. For some lesser hop it found only a path that stays under the route's top, and no saddle. Hops in which atoms pass from site to site in a ring round the cell were left out. Each relaxed hop was traced from end to end, in steps that move no atom by more than about 1 Å, so a short one may have no points but its ends and its top. No frequencies were calculated. Each energy is a single point on 33 k-points, with a search for lower electronic states, extrapolated from a smearing of 0.15 eV. There the program solves a few k-points and interpolates to the rest, and the search's trials take a coarser mesh. The other methods are such single points on r²SCAN's deciding structures, on 33 k-points, scaled to their own volume of Cu: PBEsol (480 eV, lengths × 0.9964) and RPBE (480 eV, lengths × 1.0269). Lengths, charges and moments are r²SCAN's. A route is a chain of hops that carries As on without end, at least partly along the named direction, and its migration barrier is its highest point over that defect's lowest form. A guest and its vacancy or extra atom travel together, within about half the cell's width, so routes on which they part are left out. Each activation energy counts from the lowest state in its own cell, so where the interface binds the mover it can have a higher one than the crystal and still carry more. An activation energy adds the cost of forming that defect from the lowest state of As in the same cell, with the host's atoms taken from or given to the perfect crystal.", "known_errors": "In random cases without a gap, a second search, twice as hard and on another potential, changed the easiest direction's value by 0.03 eV on average (2% of the mean value), and by over 0.1 eV in 4 of 32, and the other direction's by 0.02 eV on average (1% of the mean value), and by over 0.1 eV in 3 of 32. In tests, mostly of metals' grain boundaries, a new search in a cell of about twice the area changed the easiest direction's value by 0.15 eV on average (8% of the mean value), and by over 0.1 eV in 7 of 12, and the other direction's by 0.13 eV on average (6% of the mean value), and by over 0.1 eV in 3 of 11. One ordered boundary or interface at 0 K isn't a real one, which is more disordered and has many routes.", "lab_check": "This sort missed its lab check, of activation energies along wires' interfaces. Differences between liners or caps were off by 0.39 eV, or 128% of their measured size. Real liners and caps are often amorphous, and ours are crystals.", "clean_interface": {"method": "r²SCAN", "surface_cells_of_wire_and_partner": [4, 3], "angle_between_their_shortest_lattice_vectors_deg": 30.0, "wire_strain_percent": 0, "partner_principal_strains_percent": [-0.6, -0.6], "wire_thickness_A": 14.7, "partner_thickness_A": 11.0, "wire_atoms_in_a_full_layer": 12, "wire_atoms_added_at_the_interface": 0, "wires_outer_layers": [{"atoms": 12, "spacing_from_the_partners_first_layer_A": 2.31}], "pairs_across_the_interface": {"Cu-N": {"shortest_A": 3.84}, "Cu-Ta": {"shortest_A": 2.54, "within_3.62_A": {"pairs_per_nm2": 54.2, "mean_A": 2.9}}}, "work_of_separation_J_m2": 3.86, "work_of_parting_one_layer_within_the_wire_J_m2": 3.1, "found_by": "learned potentials' searches over translations and the number of the wire's atoms, with the lowest forms relaxed in r²SCAN. The orientation and termination were chosen, and the interface was kept sharp."}, "doubts": ["Some of these results are doubtful; see the notes after them."], "in_the_perfect_crystal": [{"defect": "As on a site", "searched": {"PET-MAD": {"starts": 5, "forms": 1}, "r²SCAN": {"forms": 1}}, "forms": [{"form": "A", "As": {"neighbours_A": {"Cu": [2.56, 2.57, 2.57, 2.57, 2.57, 2.57, 2.57, 2.57, 2.57, 2.57, 2.57, 2.57]}, "next_atom_beyond_those_A": 3.6, "Voronoi_volume_A3": 12.0, "from_the_nearest_Cu_site_A": 0.0, "Bader_charge_e": -0.37}, "over_the_lowest_form_eV": {"r²SCAN": 0.0}}], "lowest_form_over_the_lowest_state_of_As_here_eV": {"r²SCAN": 0.0, "PBEsol": 0.0, "RPBE": 0.0}}, {"defect": "As in place of Cu, with one Cu vacancy", "searched": {"PET-MAD": {"starts": 20, "forms": 5, "paths": 10}, "r²SCAN": {"forms": 1, "paths": 2, "further_tops_looked_at": 1}}, "forms": [{"form": "A", "As": {"neighbours_A": {"Cu": [2.51, 2.51, 2.51, 2.51, 2.56, 2.56, 2.6, 2.6, 2.6, 2.6, 2.61]}, "next_atom_beyond_those_A": 3.53, "Voronoi_volume_A3": 12.9, "from_the_nearest_Cu_site_A": 0.09, "Bader_charge_e": -0.37}, "emptiest_Cu_site_before_it_was_emptied": {"neighbours_A": {"Cu": [2.53, 2.53, 2.53, 2.53, 2.53, 2.53, 2.53, 2.53, 2.53, 2.53, 2.53, 2.53]}, "next_atom_beyond_those_A": 3.58, "Voronoi_volume_A3": 11.4}, "nearest_atom_to_that_site_now_A": 2.44, "As_to_that_A": 2.44, "over_the_lowest_form_eV": {"r²SCAN": 0.0}}], "lowest_form_over_the_lowest_state_of_As_here_eV": {"r²SCAN": 0.84, "PBEsol": 0.96, "RPBE": 0.75}, "main_hops": [{"hop": 1, "between_forms": ["A", "A"], "atoms_that_move_A": [["As", 2.36]], "As_at_the_top": {"neighbours_A": {"Cu": [2.33, 2.33, 2.34, 2.34, 2.77, 2.77, 2.77, 2.78]}, "next_atom_beyond_those_A": 3.34, "Voronoi_volume_A3": 14.7, "Bader_charge_e": -0.25}, "top_over_its_two_ends_eV": {"r²SCAN": [0.58, 0.58]}, "top_over_the_lowest_form_eV": {"r²SCAN": 0.58}}, {"hop": 2, "between_forms": ["A", "A"], "atoms_that_move_A": [["Cu", 2.52]], "Cu_at_the_top": {"neighbours_A": {"Cu": [2.32, 2.35, 2.36, 2.69, 2.7, 2.79, 2.79], "As": [2.33]}, "next_atom_beyond_those_A": 3.29, "Voronoi_volume_A3": 14.6, "Bader_charge_e": 0.12}, "top_over_its_two_ends_eV": {"r²SCAN": [0.8, 0.8]}, "top_over_the_lowest_form_eV": {"r²SCAN": 0.8}}], "lowest_route_in_any_direction": {"hops_in_a_repeat": 4, "repeat_A": 2.53, "highest_hop": 2, "migration_barrier_eV": {"r²SCAN": 0.8, "PBEsol": 0.82, "RPBE": 0.68}}}, {"defect": "As as an interstitial, or on a site beside an interstitial Cu atom", "not_calculated": "The learned potential put this defect's forms, and any routes that it found, over 1 eV above another's."}], "at_the_interface": [{"defect": "As on a site", "searched": {"PET-MAD": {"starts": 20, "forms": 4}, "r²SCAN": {"forms": 2}}, "forms": [{"form": "A", "As": {"height_A": -1.06, "neighbours_A": {"Cu": [2.38, 2.38, 2.38, 2.66, 2.66, 2.67, 2.74, 2.74, 2.74], "Ta": [2.77, 2.78, 2.78]}, "next_atom_beyond_those_A": 3.67, "Voronoi_volume_A3": 12.7, "from_the_nearest_Cu_site_A": 0.06, "Bader_charge_e": -0.69}, "over_the_lowest_form_eV": {"r²SCAN": 0.0}}, {"form": "B", "As": {"height_A": -1.06, "neighbours_A": {"Cu": [2.32, 2.5, 2.52, 2.57, 2.65, 2.68, 2.7, 2.83, 2.91], "Ta": [2.52, 2.99, 3.0]}, "next_atom_beyond_those_A": 3.43, "Voronoi_volume_A3": 13.3, "from_the_nearest_Cu_site_A": 0.17, "Bader_charge_e": -0.61}, "over_the_lowest_form_eV": {"r²SCAN": 0.06}}], "lowest_form_over_the_lowest_state_of_As_here_eV": {"r²SCAN": 0.0, "PBEsol": 0.0, "RPBE": 0.0}}, {"defect": "As in place of Cu, with one Cu vacancy", "searched": {"PET-MAD": {"starts": 96, "forms": 64, "paths": 123}, "r²SCAN": {"forms": 9, "paths": 8, "further_tops_looked_at": 5}}, "forms": [{"form": "A", "As": {"height_A": -1.1, "neighbours_A": {"Cu": [2.38, 2.38, 2.38, 2.52, 2.52, 2.52], "Ta": [2.77, 2.77, 2.77]}, "next_atom_beyond_those_A": 3.56, "Voronoi_volume_A3": 13.4, "from_the_nearest_Cu_site_A": 0.02, "Bader_charge_e": -0.75}, "emptiest_Cu_site_before_it_was_emptied": {"height_A": -1.12, "neighbours_A": {"Cu": [2.36, 2.36, 2.36, 2.57, 2.57, 2.57, 2.7, 2.7, 2.7], "Ta": [2.82, 2.82, 2.82]}, "next_atom_beyond_those_A": 3.6, "Voronoi_volume_A3": 12.3}, "nearest_atom_to_that_site_now_A": 1.51, "As_to_that_A": 5.05, "host_atoms_well_off_their_sites": 3, "over_the_lowest_form_eV": {"r²SCAN": 0.0}}, {"form": "B", "As": {"height_A": -1.01, "neighbours_A": {"Cu": [2.36, 2.48, 2.5, 2.52, 2.65, 2.7, 2.84, 2.86], "Ta": [2.57, 2.77]}, "next_atom_beyond_those_A": 3.15, "Voronoi_volume_A3": 13.9, "from_the_nearest_Cu_site_A": 0.45, "Bader_charge_e": -0.65}, "emptiest_Cu_site_before_it_was_emptied": {"height_A": -1.16, "neighbours_A": {"Cu": [2.36, 2.48, 2.54, 2.54, 2.54, 2.55, 2.55, 2.61, 2.7], "Ta": [2.54]}, "next_atom_beyond_those_A": 3.12, "Voronoi_volume_A3": 12.6}, "nearest_atom_to_that_site_now_A": 1.73, "As_to_that_A": 2.36, "over_the_lowest_form_eV": {"r²SCAN": 0.47}}, {"form": "C", "As": {"height_A": -1.06, "neighbours_A": {"Cu": [2.33, 2.48, 2.54, 2.56, 2.58, 2.79, 2.84, 2.98], "Ta": [2.55, 2.9, 2.95]}, "next_atom_beyond_those_A": 3.39, "Voronoi_volume_A3": 14.2, "from_the_nearest_Cu_site_A": 0.26, "Bader_charge_e": -0.67}, "emptiest_Cu_site_before_it_was_emptied": {"height_A": -1.16, "neighbours_A": {"Cu": [2.36, 2.48, 2.54, 2.54, 2.54, 2.55, 2.55, 2.61, 2.7], "Ta": [2.54]}, "next_atom_beyond_those_A": 3.12, "Voronoi_volume_A3": 12.6}, "nearest_atom_to_that_site_now_A": 1.66, "As_to_that_A": 2.54, "over_the_lowest_form_eV": {"r²SCAN": 0.53}}], "main_hops": [{"hop": 1, "between_forms": ["C", "B"], "atoms_that_move_A": [["As", 2.39], ["Cu", 0.86], ["Cu", 0.84]], "As_at_the_top": {"height_A": -0.98, "neighbours_A": {"Cu": [2.34, 2.35, 2.39, 2.47], "Ta": [2.55]}, "next_atom_beyond_those_A": 2.81, "Voronoi_volume_A3": 14.7, "Bader_charge_e": -0.69}, "top_over_its_two_ends_eV": {"r²SCAN": [0.15, 0.2]}, "top_over_the_lowest_form_eV": {"r²SCAN": 0.67}}, {"hop": 2, "between_forms": ["C", "B"], "atoms_that_move_A": [["Cu", 2.83], ["Cu", 0.88]], "Cu_at_the_top": {"height_A": -1.13, "neighbours_A": {"Cu": [2.34, 2.38, 2.62, 2.84, 2.94], "As": [2.38], "Ta": [2.57, 2.85]}, "next_atom_beyond_those_A": 3.11, "Voronoi_volume_A3": 15.1, "Bader_charge_e": -0.14}, "top": "A saddle that converged only to 0.15 eV/Å.", "top_over_its_two_ends_eV": {"r²SCAN": [0.57, 0.63]}, "top_over_the_lowest_form_eV": {"r²SCAN": 1.1}}], "lowest_route_along_[-101]": {"hops_in_a_repeat": 9, "repeat_A": {"[-101]": 5.06, "[1-21]": 0.0}, "highest_hop": 2, "migration_barrier_eV": {"r²SCAN": 1.1, "PBEsol": 1.1, "RPBE": 0.91}}, "lowest_route_along_[1-21]": {"hops_in_a_repeat": 9, "repeat_A": {"[-101]": 2.53, "[1-21]": 4.38}, "highest_hop": 2, "migration_barrier_eV": {"r²SCAN": 1.1, "PBEsol": 1.1, "RPBE": 0.91}}}, {"defect": "As as an interstitial, or on a site beside an interstitial Cu atom", "no_result": "No form of it was relaxed at the interface in an otherwise unchanged host."}], "result": {"in the perfect crystal": {"carried_in_r²SCAN_by": "As in place of Cu, with one Cu vacancy", "activation_energy_eV": {"r²SCAN": 1.64, "PBEsol": 1.78, "RPBE": 1.43}}, "along [-101]": {"carried_in_r²SCAN_by": "As in place of Cu, with one Cu vacancy", "activation_energy_eV": {"r²SCAN": 1.15, "PBEsol": 1.28, "RPBE": 1.0}}, "along [1-21]": {"carried_in_r²SCAN_by": "As in place of Cu, with one Cu vacancy", "activation_energy_eV": {"r²SCAN": 1.15, "PBEsol": 1.28, "RPBE": 1.0}}, "segregation_energy_eV_negative_if_bound": {"r²SCAN": -0.51, "PBEsol": -0.47, "RPBE": -0.48}, "easiest_top_over_the_lowest_state_in_the_perfect_crystal_eV": {"r²SCAN": 0.63, "PBEsol": 0.81, "RPBE": 0.52}, "easiest_direction_less_the_perfect_crystal_eV": {"r²SCAN": -0.49, "PBEsol": -0.5, "RPBE": -0.44}, "agreement": "The methods agree on the sign. In r²SCAN, PBEsol and RPBE the activation energy is lower along the interface. They span 0.06 eV, or 12% of the largest.", "with_the_segregation_energy_counted": {"about": "That difference plus the segregation energy is the change in the activation energy of the flux of As, while it's dilute and in equilibrium with the perfect crystal. A strongly bound one soon fills its sites, and then gains less.", "easiest_direction_less_the_perfect_crystal_eV": {"r²SCAN": -1.01, "PBEsol": -0.97, "RPBE": -0.91}, "agreement": "The methods agree on the sign. In r²SCAN, PBEsol and RPBE that flux has a lower activation energy along the interface. They span 0.10 eV, or 10% of the largest."}, "log10_rates": {"about": "The common logarithm of (kT/h) exp(−E/kT), per second, with that activation energy as E. The prefactor is assumed, and entropies and correlation are left out, so it may be off by a few powers of ten.", "at_100_C": {"easiest direction": {"r²SCAN": -2.6, "PBEsol": -4.4, "RPBE": -0.6, "spread": 3.8}, "perfect crystal": {"r²SCAN": -9.3, "PBEsol": -11.2, "RPBE": -6.4, "spread": 4.8}}, "at_400_C": {"easiest direction": {"r²SCAN": 4.5, "PBEsol": 3.6, "RPBE": 5.7, "spread": 2.1}, "perfect crystal": {"r²SCAN": 0.9, "PBEsol": -0.2, "RPBE": 2.4, "spread": 2.6}}}}, "structures": {"of": "As in place of Cu, with one Cu vacancy, at the interface, relaxed in r²SCAN", "cell_A": [[7.5849, 4.3791, 0.0], [-7.5849, 4.3791, 0.0], [0.0, 0.0, 25.7241]], "interface_at_z_A": 12.86, "symbols": "N N N Ta Ta Ta N N N Ta Ta Ta N N N Ta Ta Ta Cu Cu Cu Cu Cu Cu Cu Cu Cu Cu Cu Cu Ta Ta Ta N N N Ta Ta Ta N N N Ta Ta Ta Ta Ta Ta N N N Ta Ta Ta N N N Ta Ta Ta Ta Ta Ta N N N Ta Ta Ta N N N Ta Ta Ta Cu Cu Cu Cu Cu Cu Cu Cu Cu Cu Cu Cu Cu Cu Cu Cu Cu Cu Cu Cu Cu Cu Cu Cu Cu Cu Cu Cu Cu Cu Cu Cu Cu Cu Cu Cu Cu Cu Cu Cu Cu Cu Cu Cu Cu Cu Cu Cu Cu Cu Cu Cu Cu Cu Cu Cu Cu Cu Cu Cu Cu Cu Cu Cu Cu Cu Cu Cu Cu Cu As", "lowest_form_A": [[2.48, 4.38, 21.23], [2.49, 1.46, 21.23], [-0.05, 2.93, 21.23], [1.62, 0.02, 22.7], [4.19, 1.46, 22.7], [1.63, 2.9, 22.7], [-0.05, 8.76, 21.23], [-0.04, 5.84, 21.23], [-2.58, 7.31, 21.23], [-0.9, 4.4, 22.7], [1.66, 5.84, 22.7], [-0.9, 7.28, 22.7], [5.01, 8.76, 21.23], [5.01, 5.84, 21.23], [2.48, 7.31, 21.23], [4.15, 4.4, 22.7], [6.72, 5.84, 22.7], [4.15, 7.28, 22.7], [0.8, 1.46, 24.98], [-0.38, 3.5, 25.01], [2.15, 3.8, 25.01], [3.15, 1.46, 25.01], [-1.73, 5.84, 24.98], [-2.91, 7.88, 25.01], [-0.38, 8.18, 25.01], [0.62, 5.84, 25.01], [3.32, 5.84, 24.98], [2.14, 7.88, 25.01], [4.68, 8.18, 25.01], [5.68, 5.84, 25.01], [1.63, -0.02, 13.94], [4.21, 1.45, 14.04], [1.66, 2.92, 13.94], [2.48, 4.38, 15.48], [2.48, 1.45, 15.45], [-0.04, 2.93, 15.45], [1.64, 0.0, 16.89], [4.16, 1.46, 16.91], [1.64, 2.92, 16.89], [5.01, 0.0, 18.36], [2.48, 1.46, 18.35], [-0.04, 2.92, 18.35], [1.64, 0.0, 19.8], [4.16, 1.46, 19.8], [1.64, 2.92, 19.8], [-0.9, 4.42, 14.04], [1.64, 5.84, 14.04], [-0.92, 7.27, 14.04], [-0.06, 8.76, 15.45], [-0.04, 5.84, 15.5], [-2.58, 7.3, 15.5], [-0.89, 4.38, 16.91], [1.64, 5.84, 16.91], [-0.89, 7.3, 16.91], [2.48, 4.38, 18.35], [-0.05, 5.84, 18.36], [-2.58, 7.3, 18.36], [-0.89, 4.38, 19.8], [1.64, 5.84, 19.8], [-0.89, 7.3, 19.8], [4.17, 4.38, 14.04], [6.68, 5.86, 13.94], [4.16, 7.3, 14.04], [5.01, 8.76, 15.5], [5.01, 5.84, 15.48], [2.48, 7.3, 15.48], [4.17, 4.38, 16.91], [6.7, 5.84, 16.89], [4.17, 7.3, 16.91], [7.54, 4.38, 18.35], [5.01, 5.84, 18.35], [2.48, 7.3, 18.35], [4.17, 4.38, 19.8], [6.7, 5.84, 19.8], [4.17, 7.3, 19.8], [2.04, 0.7, 1.38], [0.83, 2.92, 1.38], [3.32, 2.92, 1.36], [4.58, 0.77, 1.37], [3.32, 0.0, 3.44], [2.06, 2.18, 3.45], [-0.46, 2.2, 3.45], [0.79, 0.01, 3.45], [0.8, 1.46, 5.55], [-0.46, 3.65, 5.52], [2.05, 3.65, 5.52], [3.32, 1.46, 5.52], [2.06, 0.74, 7.64], [0.79, 2.92, 7.64], [3.31, 2.92, 7.59], [4.61, 0.72, 7.55], [3.37, -0.07, 9.63], [2.07, 2.25, 9.74], [-0.52, 2.18, 9.73], [0.84, -0.03, 9.73], [3.13, 1.01, 11.76], [0.02, 3.71, 11.76], [-0.49, 5.08, 1.37], [-1.7, 7.3, 1.37], [0.8, 7.3, 1.36], [2.04, 5.15, 1.37], [0.79, 4.39, 3.44], [-0.46, 6.57, 3.44], [-3.0, 6.58, 3.44], [-1.74, 4.38, 3.44], [-1.73, 5.84, 5.48], [-3.01, 8.03, 5.5], [-0.47, 8.04, 5.52], [0.8, 5.86, 5.5], [-0.46, 5.14, 7.55], [-1.76, 7.3, 7.55], [0.8, 7.32, 7.59], [2.07, 5.11, 7.56], [0.84, 4.46, 9.63], [-0.53, 6.65, 9.62], [-3.03, 6.49, 9.62], [-1.64, 4.4, 9.62], [-0.77, 8.42, 11.76], [0.54, 6.28, 11.76], [-1.73, 5.84, 11.73], [-3.25, 7.59, 11.76], [4.56, 5.08, 1.37], [3.36, 7.3, 1.37], [5.85, 7.3, 1.36], [7.1, 5.15, 1.38], [5.85, 4.38, 3.44], [4.6, 6.56, 3.44], [2.06, 6.58, 3.44], [3.31, 4.38, 3.44], [3.32, 5.84, 5.49], [2.06, 8.04, 5.52], [4.6, 8.02, 5.5], [5.86, 5.84, 5.52], [4.59, 5.12, 7.56], [3.32, 7.3, 7.56], [5.86, 7.29, 7.59], [7.12, 5.11, 7.63], [5.77, 4.38, 9.63], [4.57, 6.61, 9.64], [2.05, 6.54, 9.64], [3.36, 4.39, 9.64], [5.09, 8.04, 11.76], [4.82, 5.63, 11.84], [2.39, 4.65, 11.84], [2.76, 7.24, 11.84], [0.79, 1.46, 11.76]], "top_of_the_easiest_route_A": [[2.48, 4.38, 21.23], [2.49, 1.46, 21.23], [-0.05, 2.93, 21.23], [1.62, 0.02, 22.7], [4.19, 1.46, 22.7], [1.63, 2.9, 22.7], [-0.05, 8.76, 21.23], [-0.04, 5.84, 21.23], [-2.58, 7.31, 21.23], [-0.9, 4.4, 22.7], [1.66, 5.84, 22.7], [-0.9, 7.28, 22.7], [5.01, 8.76, 21.23], [5.01, 5.84, 21.23], [2.48, 7.31, 21.23], [4.15, 4.4, 22.7], [6.72, 5.84, 22.7], [4.15, 7.28, 22.7], [0.8, 1.46, 24.98], [-0.38, 3.5, 25.01], [2.15, 3.8, 25.01], [3.15, 1.46, 25.01], [-1.73, 5.84, 24.98], [-2.91, 7.88, 25.01], [-0.38, 8.18, 25.01], [0.62, 5.84, 25.01], [3.32, 5.84, 24.98], [2.14, 7.88, 25.01], [4.68, 8.18, 25.01], [5.68, 5.84, 25.01], [1.61, 0.02, 14.02], [4.18, 1.43, 14.04], [1.61, 2.89, 14.02], [2.45, 4.38, 15.46], [2.47, 1.45, 15.49], [-0.08, 2.9, 15.48], [1.62, -0.01, 16.91], [4.15, 1.45, 16.92], [1.62, 2.91, 16.91], [5.0, -0.01, 18.36], [2.47, 1.46, 18.36], [-0.06, 2.91, 18.36], [1.63, -0.0, 19.81], [4.16, 1.46, 19.81], [1.63, 2.92, 19.8], [-0.95, 4.33, 14.01], [1.61, 5.84, 13.94], [-0.93, 7.27, 14.03], [-0.07, 8.74, 15.49], [-0.07, 5.81, 15.46], [-2.59, 7.29, 15.5], [-0.9, 4.37, 16.9], [1.62, 5.83, 16.89], [-0.9, 7.29, 16.91], [2.46, 4.38, 18.35], [-0.06, 5.83, 18.35], [-2.59, 7.29, 18.36], [-0.9, 4.38, 19.8], [1.63, 5.84, 19.8], [-0.89, 7.3, 19.81], [4.13, 4.38, 14.04], [6.68, 5.79, 14.01], [4.13, 7.27, 14.03], [4.98, 8.74, 15.49], [4.99, 5.82, 15.49], [2.45, 7.3, 15.47], [4.15, 4.37, 16.92], [6.68, 5.83, 16.91], [4.15, 7.29, 16.91], [7.52, 4.37, 18.36], [5.0, 5.83, 18.36], [2.46, 7.29, 18.35], [4.16, 4.38, 19.81], [6.69, 5.84, 19.81], [4.16, 7.3, 19.8], [2.08, 0.74, 1.37], [0.88, 2.96, 1.36], [3.37, 2.96, 1.36], [4.62, 0.81, 1.37], [3.4, 0.07, 3.44], [2.15, 2.26, 3.42], [-0.38, 2.28, 3.43], [0.86, 0.07, 3.44], [0.92, 1.56, 5.48], [-0.35, 3.77, 5.49], [2.19, 3.76, 5.48], [3.44, 1.56, 5.5], [2.22, 0.86, 7.56], [0.97, 3.06, 7.51], [3.51, 3.06, 7.56], [4.75, 0.87, 7.6], [3.52, 0.18, 9.66], [2.23, 2.36, 9.55], [-0.27, 2.4, 9.56], [1.03, 0.19, 9.7], [3.17, 1.61, 11.7], [0.79, 1.82, 11.72], [0.2, 4.7, 11.74], [-0.45, 5.12, 1.38], [-1.65, 7.33, 1.37], [0.84, 7.34, 1.37], [2.09, 5.19, 1.36], [0.88, 4.46, 3.43], [-0.39, 6.63, 3.45], [-2.91, 6.65, 3.44], [-1.66, 4.46, 3.44], [-1.62, 5.95, 5.53], [-2.87, 8.14, 5.51], [-0.35, 8.13, 5.53], [0.92, 5.95, 5.52], [-0.32, 5.27, 7.6], [-1.56, 7.45, 7.63], [0.94, 7.44, 7.62], [2.26, 5.26, 7.53], [1.03, 4.56, 9.51], [-0.24, 6.74, 9.81], [-2.8, 6.72, 9.68], [-1.49, 4.56, 9.73], [-0.1, 8.35, 11.83], [-1.66, 6.13, 11.8], [-2.5, 8.31, 11.72], [4.61, 5.12, 1.37], [3.4, 7.34, 1.36], [5.9, 7.34, 1.36], [7.15, 5.19, 1.37], [5.94, 4.45, 3.44], [4.68, 6.64, 3.43], [2.14, 6.65, 3.44], [3.41, 4.45, 3.43], [3.46, 5.95, 5.48], [2.17, 8.13, 5.51], [4.7, 8.14, 5.49], [5.98, 5.95, 5.49], [4.78, 5.26, 7.57], [3.48, 7.45, 7.54], [6.02, 7.47, 7.55], [7.3, 5.26, 7.55], [6.13, 4.6, 9.66], [4.76, 6.8, 9.59], [2.26, 6.72, 9.61], [3.58, 4.55, 9.62], [4.74, 8.47, 11.81], [6.02, 6.48, 11.65], [3.69, 6.01, 11.73], [2.33, 7.96, 11.71], [2.47, 4.0, 11.82]]}, "notes_on_the_results": {"doubts": ["For As in place of Cu, with one Cu vacancy, at the interface: in this narrow cell it can travel through its periodic image, by a closed row of displaced atoms or by leaving a part of itself behind, which is no lone defect's route. Such forms, and the hops whose proposed paths do so, were set aside. "]}, "run_times": ["search for forms and paths on the learned potential PET-MAD, 29 runs (107 to 148 atoms): 2 to 4,017 s each on 8 vCPUs (AMD EPYC, Intel Xeon).", "search for forms and paths on the learned potential PET-MAD, 5 runs (146 to 148 atoms): 3 to 1,523 s each on 16 vCPUs (AMD EPYC, Intel Xeon).", "force constants on the learned potential PET-MAD, from which DFT's optimiser starts, 20 runs (146 to 148 atoms): 42 to 276 s each on 8 vCPUs (AMD EPYC, Intel Xeon).", "r²SCAN relaxations of forms, paths and saddles in the DFT code, 29 runs (146 to 148 atoms): 12 to 392 s each on one H100.", "r²SCAN single point, with a search for lower electronic states, in the DFT code, 12 runs (107 to 147 atoms): 38 to 79 s each on one H100.", "PBEsol stresses of the perfect crystal, for its lattice, in the DFT code (1 atoms): 4 s on 16 vCPUs (AMD EPYC).", "PBEsol single point, with a search for lower electronic states, in the DFT code, 7 runs (107 to 147 atoms): 24 to 39 s each on one H100.", "RPBE stresses of the perfect crystal, for its lattice, in the DFT code (1 atoms): 5 s on 16 vCPUs (AMD EPYC).", "RPBE single point, with a search for lower electronic states, in the DFT code, 7 runs (107 to 147 atoms): 26 to 45 s each on one H100.", "r²SCAN single point, with a search for lower electronic states, in the DFT code (147 atoms): 59 s on one H200.", "PBEsol single point, with a search for lower electronic states, in the DFT code (147 atoms): 34 s on one H200.", "RPBE single point, with a search for lower electronic states, in the DFT code (147 atoms): 35 s on one H200.", "r²SCAN relaxations of forms, paths and saddles in the DFT code, 4 runs (107 to 108 atoms): 261 to 684 s each on 8 vCPUs (AMD EPYC 9755)."]}